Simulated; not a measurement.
{"formula": "BaRu2Ga9", "space_group": "P6/mmm", "property": "Mössbauer parameters", "of": {"nucleus": "99Ru"}, "method": {"name": "r²SCAN", "program": "dft", "known_error": "In our tests its isomer shifts missed 11 measured ones by 0.06 mm/s on average, of a range of 1.9."}, "notes": ["The parameters are for atoms at rest. Velocities are for the γ ray of 89.4 keV. The coupling is eQVzz, for the excited level's tabulated quadrupole moment Q of +231 mb (Stone, IAEA, INDC(NDS)-0833, 2021).", "The isomer shift is against Ru metal, from the density at the nucleus by a straight line that is fitted to the measured shifts of 11 sites. Four of those are complex ions, which we calculated in salts of our own choice. We haven't compared this nucleus's calculated couplings with measured ones."], "values": {"sites": {"Ru": {"isomer_shift_mm_per_s": -0.3, "quadrupole_coupling_mm_per_s": 0.39, "Vzz_1e21_V_per_m2": 4.99, "asymmetry": 0, "Vzz_axis": "along c"}}}, "structure": {"cell": {"a": 8.189, "c": 3.917}, "sites": [["Ba", "1a", 0, 0, 0], ["Ru", "2c", "1/3", "2/3", 0], ["Ga", "3f", 0.5, 0, 0], ["Ga", "6m", 0.2074, 0.4148, 0.5]], "relaxed_in": "r²SCAN", "starting_structure": "a calculated one from the Alexandria database"}, "ground_state": {"method": "r²SCAN", "program": "dft", "energy_above_hull_meV_per_atom": 65, "magnetic_order": "none"}, "notes_on_the_results": {"notes": ["By Löwdin's projections, Ru's d orbitals hold 7.58 electrons, and dxy + dx²−y² − (dxz + dyz)/2 − dz² is −0.07, with z along the axis of Vzz. These counts move charge from anions to cations, so they compare only between sites with like neighbours, and to about 0.03 electron. A positive imbalance makes Vzz more positive, but uneven p orbitals, which aren't counted, often outweigh it."]}, "run_times": {"this_property": ["r²SCAN single point with electric field gradients (12 atoms, 1,024 k-points): 9 s on 16 vCPUs (AMD EPYC).", "r²SCAN single point with electric field gradients (12 atoms, 468 k-points): 19 s on 4 vCPUs (AMD EPYC).", "r²SCAN single point (12 atoms, 468 k-points): 29 s on 4 vCPUs (AMD EPYC).", "Together these used 5.6 vCPU-minutes."]}}